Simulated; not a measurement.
{"formula": "NbMnNiPt", "space_group": "Pmmm", "property": "Bader charges", "method": {"name": "r²SCAN, with Bader's analysis of the density", "program": "our DFT code", "known_error": "In our tests on over 100 crystals, our DFT code's and VASP's mean charges of an element differed by 0.01 e in the median, and by about 0.3 e at most, in perchlorates, where our DFT code's match a calculation with all the electrons."}, "notes": ["A Bader charge is not an oxidation state: in a salt it's usually smaller, and in an alloy it also counts how the atoms share the space.", "Our own script averages the atoms' charges, and gives any maximum of the density on a bond between two like atoms of a non-metal or metalloid to those atoms.", "Electrons between the atoms, as in an electride, count as an atom's unless the density has a maximum there.", "The values leave out spin–orbit coupling.", "The remaining notes are on the crystal's structure and ground state.", "r²SCAN can give a metal moments that are too large, or that the real one lacks, and can choose the wrong order."], "structure": {"cell": {"a": 3.71, "b": 3.846, "c": 3.913}, "sites": [["Nb", "1a", 0, 0, 0], ["Mn", "1f", 0.5, 0.5, 0], ["Ni", "1d", 0.5, 0, 0.5], ["Pt", "1g", 0, 0.5, 0.5]], "relaxed_in": "r²SCAN", "starting_structure": "a calculated one from the Alexandria database"}, "values": {"mean_charges_e": {"Nb": 1.17, "Mn": 0.45, "Ni": -0.29, "Pt": -1.32}, "mean_basin_volumes_Å3": {"Nb": 13.1, "Mn": 11.1, "Ni": 12.3, "Pt": 19.4}}, "ground_state": {"method": "r²SCAN", "program": "our DFT code", "energy_above_hull_meV_per_atom": 95, "magnetic_order": "ferrimagnetic"}, "run_times": {"this_property": ["Our DFT code, r²SCAN single point with Bader charges (4 atoms, 3,744 k-points, spin-polarised): 54 s on 16 vCPUs (AMD EPYC)."]}}